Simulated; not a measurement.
{"formula": "SrSe2O5", "space_group": "P-1", "property": "Seebeck coefficient against doping and temperature", "of": {"carriers": "electrons"}, "method": {"name": "Boltzmann equation at a constant relaxation time, on r²SCAN's bands with spin–orbit coupling", "program": "The DFT code and BoltzTraP2 26.3.1", "known_error": "In our only tests with gaps over 1 eV in r²SCAN, on three oxides and TiCoSb, whose gaps reach 2.2 eV, it fell short of all 14 measured coefficients, typically by a third. Our checks add no k-points between the lines that a note describes, so a value can occasionally be off by several times what they show, above all where many bands cross near an edge, as in a supercell."}, "notes": ["Each mass is that of one parabolic band with as many electrons and the same conductivity or Seebeck coefficient.", "The values without an axis are for grains of all orientations side by side. In so low a symmetry the axes are the conductivity's principal ones, which are found anew at each doping and temperature.", "While one sign of carrier conducts, the coefficient depends on how the relaxation time changes with energy, and not on its length. The second set of values has scattering in proportion to the density of states, which in doped crystals missed measurements by more, nearly always falling short, and sometimes had the wrong sign.", "The highest power factor is sought among the dopings of 10¹⁷ to 10²¹ per cm³ that give the coefficient the carriers' own sign, and leave the Fermi level within 0.5 eV of the gap.", "Doping only moves the Fermi level in the static crystal's bands, which is crude at 10²¹ per cm³. Phonon drag and polarons are left out, and whether the crystal can be so doped or so heated isn't calculated.", "The remaining notes are on the crystal's structure and ground state.", "The gap in r²SCAN is typically 20 to 30% too narrow, by our tests."], "values": {"net_doping_per_cm3": [1e+18, 1e+19, 1e+20, 1e+21], "seebeck_coefficient_microvolt_per_K": {"300 K": [-663, -465, -268, -81], "600 K": [-725, -526, -328, -132], "900 K": [-754, -556, -358, -158]}, "seebeck_coefficient_with_scattering_by_density_of_states_microvolt_per_K": {"300 K": [-628, -429, -232, -55], "600 K": [-702, -504, -306, -118], "900 K": [-746, -547, -350, -157]}, "seebeck_coefficient_by_axis_microvolt_per_K": {"best conducting": {"300 K": [-658, -460, -262, -77], "600 K": [-722, -524, -326, -133], "900 K": [-756, -558, -360, -163]}, "second": {"300 K": [-660, -462, -264, -76], "600 K": [-724, -526, -328, -131], "900 K": [-752, -554, -355, -155]}, "third": {"300 K": [-704, -506, -308, -109], "600 K": [-738, -540, -340, -132], "900 K": [-750, -551, -352, -143]}}, "conductivity_over_relaxation_time_1e18_per_ohm_m_s": {"300 K": [0.0076, 0.076, 0.73, 5.1], "600 K": [0.0047, 0.047, 0.46, 3.7], "900 K": [0.0034, 0.034, 0.34, 2.9]}, "conductivity_over_relaxation_time_by_axis_1e18_per_ohm_m_s": {"best conducting": {"300 K": [0.014, 0.14, 1.3, 9.0], "600 K": [0.0083, 0.083, 0.81, 6.4], "900 K": [0.006, 0.06, 0.59, 5.0]}, "second": {"300 K": [0.0067, 0.067, 0.65, 4.4], "600 K": [0.0041, 0.041, 0.4, 3.2], "900 K": [0.0029, 0.029, 0.29, 2.4]}, "third": {"300 K": [0.0023, 0.023, 0.23, 2.1], "600 K": [0.0018, 0.018, 0.17, 1.5], "900 K": [0.0013, 0.013, 0.13, 1.1]}}, "fermi_level_above_the_conduction_band_bottom_eV": {"300 K": [-0.15, -0.09, -0.03, 0.05], "600 K": [-0.35, -0.23, -0.11, 0.03], "900 K": [-0.57, -0.39, -0.21, -0.01]}, "conductivity_mass_in_electron_masses": {"300 K": [3.7, 3.7, 3.8, 5.5], "600 K": [6.0, 6.0, 6.1, 7.6], "900 K": [8.2, 8.3, 8.4, 9.8]}, "seebeck_mass_in_electron_masses": {"300 K": [3.7, 3.7, 3.6, 2.8], "600 K": [3.0, 3.0, 3.0, 2.6], "900 K": [2.5, 2.5, 2.5, 2.2]}, "highest_power_factor_over_relaxation_time_1e10_W_per_m_K2_s": {"300 K": 6.3, "600 K": 7.5, "900 K": 7.6}, "doping_at_that_power_factor_per_cm3": {"300 K": 3e+20, "600 K": 5e+20, "900 K": 7e+20}, "seebeck_coefficient_at_that_power_factor_microvolt_per_K": {"300 K": -187, "600 K": -194, "900 K": -195}, "gap_of_these_bands_eV": 3.76}, "structure": {"cell": {"a": 6.932, "b": 6.993, "c": 10.909, "alpha": 85.22, "beta": 81.45, "gamma": 79.67}, "sites": [["Sr", "2i", 0.1838, 0.1081, 0.2567], ["Sr", "2i", 0.3058, 0.142, 0.6079], ["Se", "2i", 0.0826, 0.6645, 0.1211], ["Se", "2i", 0.1987, 0.6607, 0.4589], ["Se", "2i", 0.3743, 0.2306, 0.9331], ["Se", "2i", 0.3822, 0.6654, 0.714], ["O", "2i", 0.0321, 0.2754, 0.4726], ["O", "2i", 0.038, 0.7887, 0.2513], ["O", "2i", 0.1629, 0.402, 0.877], ["O", "2i", 0.1852, 0.8385, 0.7339], ["O", "2i", 0.1973, 0.4472, 0.1645], ["O", "2i", 0.2598, 0.0683, 0.0199], ["O", "2i", 0.2928, 0.8673, 0.4459], ["O", "2i", 0.3163, 0.528, 0.5956], ["O", "2i", 0.4495, 0.212, 0.3691], ["O", "2i", 0.4696, 0.1297, 0.7991]], "relaxed_in": "r²SCAN", "starting_structure": "a calculated one from the Materials Project"}, "ground_state": {"method": "r²SCAN", "program": "dft", "energy_above_hull_meV_per_atom": 0, "magnetic_order": "none"}, "notes_on_the_results": {"notes": ["The bands have a gap of 3.76 eV, against a gap of 3.77 eV without spin–orbit coupling.", "Within 0.3 eV of their bottom, the conduction bands have minima at the zone-boundary point k = (0, 0, 0.5) (one valley) and at the zone-boundary point k = (0, 0.5, 0.5) (one valley, 0.10 eV higher). Here k is in the reciprocal axes of the conventional cell. Valleys with a barrier of under 15 meV between them count as one. Where two bands cross, the interpolation can make the crossing look like a valley.", "The sums count the calculated bands' states within 1.2 eV of the band edges, with BoltzTraP2's limit on the Fermi function's argument (fd._FD_XMAX) set to 60. For the second set, our script finds the mean squared velocity at each energy in bins of 0.005 meV, on up to eight randomly shifted k-meshes.", "BoltzTraP2 interpolated the bands from 333 k-points that symmetry leaves distinct, and misses further points near the edges by about 1 meV. The crystal's lattice planes lie up to 10.8 Å apart, so each k-point near a band edge was put on a line of 12 across the zone, at right angles to those planes. As a check, the sums were repeated with lines of half as many, and with a Fourier series that is smoother from one line to the next, each time with other random shifts. That changes the given tables of Seebeck coefficients and conductivities by 2% or less, with a coefficient's size taken as at least 86 μV/K and at most 500."]}, "run_times": {"this_property": ["r²SCAN+SOC single point with band energies, 2 runs (32 atoms, 24 k-points): 74 s (bands at 46 k-points) and 1.7 min (bands at 76 k-points) on 16 vCPUs (AMD EPYC).", "r²SCAN+SOC single point with band energies, 2 runs (32 atoms, 24 k-points): 2.3 min (bands at 126 k-points) and 5.4 min (bands at 127 k-points) on 16 vCPUs (Intel Xeon).", "BoltzTraP2, band interpolation and Boltzmann transport, 3 runs (32 atoms, 21 bands): from 19 s to 29 s (both of those: 333 irreducible k-points) on 4 vCPUs (Intel Xeon), summing to 69 s.", "BoltzTraP2, band interpolation and search for valleys (32 atoms, 21 bands, 86 irreducible k-points): 2 s on 4 vCPUs (AMD EPYC).", "Together these used 2.9 vCPU-hours."]}}